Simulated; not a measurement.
{"formula": "LaNi2Ge", "space_group": "Pmma", "property": "relaxed structure and formation energy", "method": {"name": "r²SCAN", "program": "dft", "known_error": "On alloys and other crystals with few anions or none in our tests, it missed measured formation enthalpies by 0.05 eV per atom and volumes by 1.5% on average. Its competing phases and elements may have used any of our builds. Put on one zero, their energies agreed within 0.13 meV per atom in nine of ten, but about one magnetic run in fifty ended in another state."}, "notes": ["The hull is built from a list of measured and predicted phases of these elements, in the same method. Most of those were relaxed by a learned potential and then loosely by DFT, which in a few left the potential's cell as it was.", "In our tests the cohesive energies of 22 transition metals missed by 0.4 eV per atom on average, and a compound carries its elements' errors in proportion.", "The states at the Fermi level are averaged over about 0.1 eV.", "A label such as Ni1 counts that element's sites, in the structure's order.", "The formation energy is relative to double hcp La, ferromagnetic fcc Ni and diamond Ge."], "values": {"formation_energy_eV_per_atom": -0.574, "energy_above_hull_meV_per_atom": 18, "cohesive_energy_eV_per_atom": 4.85, "band_gap_eV": 0.0, "states_at_fermi_level_per_eV_per_atom": 0.8, "unenhanced_sommerfeld_coefficient_mJ_per_K2_per_mol_of_atoms": 1.88, "density_g_per_cm3": 7.65, "volume_Å3_per_atom": 17.86, "magnetic_order": "none", "dimensions_of_bonding": 3, "is_polar": false, "nearest_neighbours_Å": {"Ni–Ge": 2.37, "La–Ni": 2.83}, "neighbours": {"La": "7 Ni (1 at 2.83, 2 at 2.93 and 4 at 3.16 Å), 6 Ge (4 at 3.29 and 2 at 3.39 Å) and 4 La (2 at 3.77 and 2 at 3.99 Å)", "Ni1": "2 Ge at 2.42 Å, 6 Ni (4 at 2.50 and 2 at 2.62 Å) and 4 La at 3.16 Å", "Ni2": "2 Ge at 2.37 Å, 4 Ni at 2.50 Å and 3 La (1 at 2.83 and 2 at 2.93 Å)", "Ge": "4 Ni (2 at 2.37 and 2 at 2.42 Å) and 6 La (4 at 3.29 and 2 at 3.39 Å)"}, "shortest_distances_of_other_pairs_Å": {"Ge–Ge": 3.81}, "lowest_mixture_of_other_formulas": [{"formula": "La2Ni9Ge", "space_group": "Cmmm", "share_of_atoms": 0.375, "formation_energy_eV_per_atom": -0.328, "structure_is_by_analogy": true}, {"formula": "La3Ni4Ge4", "space_group": "Immm", "share_of_atoms": 0.344, "formation_energy_eV_per_atom": -0.739, "structure_is_by_analogy": true}, {"formula": "LaNiGe", "space_group": "I4_1md", "share_of_atoms": 0.281, "formation_energy_eV_per_atom": -0.765, "structure_is_by_analogy": true}], "energy_above_that_mixture_meV_per_atom": 18}, "structure": {"cell": {"a": 5.235, "b": 3.988, "c": 6.844}, "sites": [["La", "2e", 0.25, 0, 0.3022], ["Ni", "2b", 0, 0.5, 0], ["Ni", "2e", 0.25, 0, 0.8891], ["Ge", "2f", 0.25, 0.5, 0.7026]], "relaxed_in": "r²SCAN", "before_relaxation": {"source": "a guess, made by putting other elements into a known structure and scaling its cell", "space_group": "Pmma", "cell": {"a": 5.205, "b": 4.004, "c": 6.99}, "sites": [["La", "2e", 0.25, 0, 0.2789], ["Ni", "2b", 0, 0.5, 0], ["Ni", "2e", 0.25, 0, 0.8997], ["Ge", "2f", 0.25, 0.5, 0.6785]]}}, "notes_on_the_results": {"notes": ["DFT reaches this structure both by itself and after a learned potential has taken the relaxation's first steps. No distortion of lower symmetry was looked for, except any that an order of spins or orbitals brings, so the crystal may be unstable against one.", "Another structure of this formula, one built by analogy with a form of LaNi₂Si, in space group R-3m, lies 9 meV per atom above the crystal.", "No lower state came from starting with parallel or opposed spins."]}, "run_times": {"relaxation_and_ground_state": ["The learned potential PET-OMat, first guess at the structure, which DFT may not use (8 atoms): 8 s on 4 vCPUs (Intel Xeon).", "r²SCAN single point, 14 runs (8 atoms): from 12 s (240 k-points, light settings) to 57 s (224 k-points, spin-polarised, light settings) on 4 vCPUs (Intel Xeon), summing to 6.2 min.", "r²SCAN single point, 4 runs (16 atoms, spin-polarised, light settings): from 7 s (112 k-points) to 27 s (120 k-points) on 16 vCPUs, summing to 58 s.", "r²SCAN relaxation (8 atoms, 280 k-points, 6 steps): 19 s on 16 vCPUs (Intel Xeon).", "r²SCAN relaxation (8 atoms, 96 k-points, 6 steps): 19 s on 4 vCPUs (Intel Xeon).", "r²SCAN single point with band energies (8 atoms, 320 k-points, bands at 270 k-points): 11 s on 16 vCPUs (Intel Xeon).", "Together these used 50 vCPU-minutes."]}}